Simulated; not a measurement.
{"formula": "Sc2IrPd", "space_group": "P4/mmm", "property": "Bader charges", "method": {"name": "r²SCAN, with Bader's analysis of the density", "program": "our DFT code", "known_error": "In our tests on over 100 crystals, our DFT code's and VASP's mean charges of an element differed by 0.01 e in the median, and by about 0.3 e at most, in perchlorates, where our DFT code's match a calculation with all the electrons."}, "notes": ["A Bader charge is not an oxidation state: in a salt it's usually smaller, and in an alloy it also counts how the atoms share the space.", "Our own script averages the atoms' charges, and gives any maximum of the density on a bond between two like atoms of a non-metal or metalloid to those atoms.", "Electrons between the atoms, as in an electride, count as an atom's unless the density has a maximum there.", "The values leave out spin–orbit coupling."], "structure": {"cell": {"a": 3.181, "c": 6.799}, "sites": [["Sc", "2g", 0, 0, 0.2427], ["Ir", "1c", 0.5, 0.5, 0], ["Pd", "1d", 0.5, 0.5, 0.5]], "relaxed_in": "r²SCAN", "starting_structure": "a calculated one from the Open Quantum Materials Database"}, "values": {"mean_charges_e": {"Sc": 1.62, "Ir": -1.82, "Pd": -1.42}, "mean_basin_volumes_Å3": {"Sc": 10.1, "Ir": 25.0, "Pd": 23.5}}, "ground_state": {"method": "r²SCAN", "program": "our DFT code", "energy_above_hull_meV_per_atom": 17, "magnetic_order": "none"}, "notes_on_the_results": {"notes": ["The remaining notes are on the crystal's structure and ground state.", "The crystal lies 17 meV per atom above another structure of this formula, one from the Materials Project in space group Fm-3m."]}, "run_times": {"this_property": ["Our DFT code, r²SCAN single point with Bader charges (4 atoms, 3,072 k-points): 32 s on 4 vCPUs (Intel Xeon)."]}}